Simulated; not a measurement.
{"formula": "WCr2Al", "space_group": "Imm2", "property": "relaxed structure and formation energy", "method": {"name": "r²SCAN", "program": "dft", "known_error": "On magnetic metals in our tests, it missed measured formation enthalpies by 0.08 eV per atom and volumes by 2% on average. Its competing phases and elements may have used any of our builds. Put on one zero, their energies agreed within 0.13 meV per atom in nine of ten, but about one magnetic run in fifty ended in another state."}, "notes": ["A learned potential took the relaxation's first steps, and DFT finished it. No distortion of lower symmetry was looked for, except any that an order of spins or orbitals brings, so the crystal may be unstable against one.", "The values with spin–orbit coupling rest on a further run, with no atom moved and the spins started along c. All the others leave it out.", "The hull is built from a list of measured and predicted phases of these elements, in the same method. Most of those were relaxed by a learned potential and then loosely by DFT, which in a few left the potential's cell as it was.", "In our tests the cohesive energies of 22 transition metals missed by 0.4 eV per atom on average, and a compound carries its elements' errors in proportion.", "A label such as Cr1 counts that element's sites, in the structure's order.", "The formation energy is relative to bcc W, antiferromagnetic bcc Cr and fcc Al.", "r²SCAN puts the magnetic metals Cr, Fe and Co too low in energy beside many of their compounds, so one that has been made can seem unstable, most of all where that element is among its competing phases. In our tests, the formation energies of CoSb, Co₂P, Zr₂Co, HfCo₂, FeGe, FeSi and Cr₃Si lay about 0.1 to 0.2 eV per atom above measured ones, but those of Pt's alloys with Cr or Fe (CrPt₃, FePt, FePt₃ and Fe₃Pt) lay about as far below.", "The magnetic orders were compared without spin–orbit coupling, which is strong on W, and can change which is lowest.", "r²SCAN can give a metal moments that are too large, or that the real one lacks, and can choose the wrong order."], "caution": "Some of these results are doubtful; see the notes after them.", "values": {"formation_energy_eV_per_atom": -0.014, "energy_above_hull_meV_per_atom": 110, "cohesive_energy_eV_per_atom": 4.65, "band_gap_eV": 0.0, "states_at_fermi_level_per_eV_per_atom": 0.03, "unenhanced_sommerfeld_coefficient_mJ_per_K2_per_mol_of_atoms": 0.08, "density_g_per_cm3": 9.48, "volume_Å3_per_atom": 13.79, "magnetic_order": "antiferromagnetic", "kind_of_order_is_decided_in_this_method": true, "net_moment_μB_per_formula_unit": 0.0, "formation_energy_with_spin_orbit_eV_per_atom": -0.006, "band_gap_with_spin_orbit_eV": 0.0, "states_at_fermi_level_with_spin_orbit_per_eV_per_atom": 0.03, "dimensions_of_bonding": 3, "is_polar": true, "nearest_neighbours_Å": {"W–Cr": 2.55, "Cr–Cr": 2.57, "Cr–Al": 2.61}, "neighbours": {"W": "8 Cr (2 at 2.55, 4 at 2.62 and 2 at 3.05 Å), 4 Al (2 at 2.71 and 2 at 2.91 Å) and 2 W at 3.08 Å", "Cr1": "6 Cr (2 at 2.57, 2 at 3.04 and 2 at 3.08 Å), 4 W at 2.62 Å and 4 Al (2 at 2.65 and 2 at 2.96 Å)", "Cr2": "4 W (2 at 2.55 and 2 at 3.05 Å), 6 Cr (2 at 2.57, 2 at 3.04 and 2 at 3.08 Å) and 4 Al at 2.61 Å", "Al": "8 Cr (4 at 2.61, 2 at 2.65 and 2 at 2.96 Å), 4 W (2 at 2.71 and 2 at 2.91 Å) and 2 Al at 3.08 Å"}, "lowest_mixture_of_other_formulas": [{"formula": "Cr4Al", "space_group": "I4/m", "share_of_atoms": 0.417, "formation_energy_eV_per_atom": -0.113, "structure_is_from": "Alexandria"}, {"formula": "CrAl", "space_group": "Pm-3m", "share_of_atoms": 0.333, "formation_energy_eV_per_atom": -0.232, "structure_is_by_analogy": true}, {"formula": "W", "share_of_atoms": 0.25}], "energy_above_that_mixture_meV_per_atom": 110}, "structure": {"cell": {"a": 3.085, "b": 4.219, "c": 8.476}, "sites": [["W", "2a", 0, 0, 0], ["Cr", "2a", 0, 0, 0.4823], ["Cr", "2b", 0, 0.5, 0.7399], ["Al", "2b", 0, 0.5, 0.2364]], "relaxed_in": "r²SCAN", "before_relaxation": {"source": "a calculated one from the Alexandria database", "space_group": "Imm2", "cell": {"a": 3.008, "b": 4.242, "c": 8.437}, "sites": [["W", "2a", 0, 0, 0], ["Cr", "2a", 0, 0, 0.4732], ["Cr", "2b", 0, 0.5, 0.7472], ["Al", "2b", 0, 0.5, 0.2299]]}}, "notes_on_the_results": {"notes": ["The states at the Fermi level are averaged over about 0.1 eV. Its bands overlap so little that this average may be what gives it most of them, so they and the Sommerfeld coefficient are only rough.", "Another structure of this formula, one built by analogy with a form of Mn₂WAl, in space group Fm-3m, lies 48 meV per atom below the crystal. That structure has a formation energy of −0.062 eV per atom and 13.7 Å³ per atom, and is listed with 4 atoms in its primitive cell. On its own mesh of k-points, that structure's gap is zero in r²SCAN.", "It has no gap, as the valence and conduction bands overlap, by at least 0.11 eV.", "With spin–orbit coupling it has no gap, as the valence and conduction bands overlap by at least 0.18 eV. Without it there is none, as they overlap by at least 0.11 eV. The two overlaps come from different k-points, so a change in them needn't all be the coupling's."]}, "run_times": {"relaxation_and_ground_state": ["The learned potential PET-OMat, first guess at the structure, which DFT may not use (4 atoms): 13 s on 4 vCPUs (AMD EPYC).", "r²SCAN single point, 5 runs (spin-polarised): from 34 s (4 atoms, 160 k-points) to 4.2 min (8 atoms, 400 k-points, light settings) on 4 vCPUs (Intel Xeon), summing to 14 min.", "r²SCAN relaxation, 5 runs (spin-polarised): from 16 s (8 atoms, 140 k-points, 8 steps) to 68 s (4 atoms, 3,840 k-points, 5 steps) on 16 vCPUs (Intel Xeon), summing to 2.4 min.", "r²SCAN single point, 12 runs (light settings): from 15 s (4 atoms, 960 k-points) to 50 s (8 atoms, 480 k-points, spin-polarised) on 4 vCPUs (Intel Xeon), summing to 6.6 min.", "r²SCAN single point, 10 runs (8 atoms, spin-polarised): from 7 s (480 k-points, light settings) to 31 s (512 k-points, light settings) on 16 vCPUs, summing to 3.1 min.", "r²SCAN single point with band energies, 5 runs (8 atoms, 800 k-points, spin-polarised): from 11 s (bands at 18 k-points) to 34 s (bands at 543 k-points) on 16 vCPUs, summing to 1.8 min.", "r²SCAN single point with density of states (8 atoms, 216 k-points, 1,728-point k-mesh for the density of states, spin-polarised): 23 s on 16 vCPUs (Intel Xeon).", "r²SCAN+SOC single point with density of states (8 atoms, 216 k-points, 1,728-point k-mesh for the density of states): 44 s on 16 vCPUs (Intel Xeon).", "r²SCAN+SOC single point with band energies (8 atoms, 216 k-points, bands at 13 k-points): 21 s on 16 vCPUs (Intel Xeon).", "Together these used 3.7 vCPU-hours."]}}